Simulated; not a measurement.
{"formula": "FrCoO2", "space_group": "Cmcm", "property": "magnetocrystalline anisotropy and orbital moments", "method": {"name": "r²SCAN with spin–orbit coupling, in the projected form, by second variation", "program": "dft", "known_error": "Our tests hardly cover such a crystal, and so don't give its error. r²SCAN has no unique form for spins that can tilt. On 60 random magnets with small cells, in the DFT code but with older PAW data and coarser k-meshes, the spin–orbit part in its multicollinear form, which we trust less, differed from the projected form's by a median of 21%, and had the other sign for 6. In the projected form, second variation came within 10% of self-consistent runs for 56 of the 58 of those that had both."}, "notes": ["Spin–orbit coupling is added to the collinear state by second variation. In r²SCAN the spin moments within atomic spheres are Co ±1.59 μB. This calculation leaves out the U, so its moments and gap differ from the ground state's. Without spin–orbit coupling, and on a rough k-mesh, the gap is about 1.2 eV.", "With so heavy an element, second variation can be a third off a self-consistent result.", "The anisotropy is for 0 K, and includes the dipolar energy. We haven't tested the orbital moments against measurements.", "The remaining notes are on the crystal's structure and ground state.", "Nearly all the compounds of Fr from which the hull is built are copies of like elements' compounds, so a missing competing phase is likelier than usual.", "In our tests on oxides, the gap in r²SCAN with a U missed measured ones by 0.5 eV on average, and was about as often too wide as too narrow.", "r²SCAN+U can choose the wrong magnetic order, or give one to a crystal that really has none."], "caution": "Some of these results are doubtful; see the notes after them.", "values": {"anisotropy_constant_MJ_per_m3": 0.048, "anisotropy_energy_meV_per_magnetic_atom": 0.028, "hard_axis": "a", "direction_is_clear_of_the_known_error": false, "orbital_moments_μB": {"spins along c": {"Co": 0.09}, "spins along b": {"Co": 0.087}}}, "structure": {"cell": {"a": 5.51, "b": 12.431, "c": 5.454}, "sites": [["Fr", "4c", 0, 0.1851, 0.25], ["Co", "4c", 0, 0.4985, 0.25], ["O", "8f", 0, 0.4019, 0.5028]], "relaxed_in": "r²SCAN+U (U = 2.3 eV on Co)", "starting_structure": "a guess, made by putting other elements into another crystal's structure, with its cell estimated from like compounds, by learned potentials and a fit to DFT's volumes"}, "ground_state": {"method": "r²SCAN+U", "program": "dft", "energy_above_hull_meV_per_atom": 17, "magnetic_order": "antiferromagnetic"}, "notes_on_the_results": {"notes": ["In the calculated order, spins are opposed in all of the Co–Co pairs at 2.73 Å. The real crystal's pattern can be another.", "These values may be far off, even in sign, since it is an insulator whose Co has 4 of one spin's d orbitals, and 2 of the other's, over 80% full.", "The easiest direction comes out as c. Spins along b cost 0.028 meV per magnetic atom more, and along a, the hardest, 1.112. The barrier between the first two is K = 0.048 MJ/m³, to within about 0.010 from the k-points and their smearing. K is less than semilocal functionals usually miss by in an insulator, so which direction is easier isn't settled. The order has less symmetry than the crystal, and these directions are for one of its domains.", "In meV per magnetic atom, the energy along b less that along c is made of +0.048 from spin–orbit coupling in second variation and −0.020 from the dipolar fields between the atoms (without a sample's shape). Half the change in each element's spin–orbit energy is Fr −0.018, Co +0.060, O +0.005. That splits what two elements cause together equally between them, and would add up to the first part if second order were exact.", "Orbital moments are means over a site's atoms, projected on orthogonalised (Löwdin) atomic orbitals, in second variation, and positive where parallel to the atom's spin.", "The dipolar part is summed over the spin density of the run without spin–orbit coupling. It leaves out each atom's field on itself, taking an atom to be all the points that lie nearest to it.", "In its projected form, r²SCAN sees the spin density only along the direction that is being tested, so a tilt of the spins away from that direction has no exchange field.", "The finest k-mesh has 480 points, with a smearing of 0.05 eV. The directions are compared by their free energies at that smearing. The PAW data and the cutoff, of 594 eV, are the defaults of the DFT code.", "The remaining notes are on the crystal's structure and ground state.", "The crystal's relaxation began in space group C2/c with 8 atoms in the primitive cell, and ended within 0.03 Å of the higher symmetry of space group Cmcm.", "The crystal lies 17 meV per atom above another structure of this formula, one built by analogy with a form of CsCoO₂, in space group Cmce."]}, "run_times": {"this_property": ["r²SCAN single point (8 atoms, 60 k-points, spin-polarised): 77 s on 4 vCPUs (Intel Xeon).", "NumPy and SciPy, dipolar sum over the spin density: 9 s on 4 vCPUs (Intel Xeon).", "r²SCAN single point with force-theorem magnetic anisotropy, continued from the converged state (8 atoms, 60 k-points, 480-point k-mesh for the non-self-consistent bands, spin-polarised): 7.5 min on 4 vCPUs (Intel Xeon).", "Together these used 36 vCPU-minutes."]}}